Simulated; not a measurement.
{"formula": "RbPb2MoF8", "space_group": "P2/m", "property": "effective masses", "method": {"name": "r²SCAN+U without spin–orbit coupling or phonons, as the bare bands' conductivity masses, averaged over each edge's carriers at 300 K", "program": "The DFT code and BoltzTraP2 26.3.1"}, "notes": ["A carrier's mass is the harmonic mean over directions.", "The distance to the next band is the least at one k-point, among the states within 0.1 eV of the edge.", "Spin–orbit coupling on its heavy atoms can change the masses markedly.", "The moments are held in their order, which a real crystal may have lost at 300 K. Another order, even of nearly the same energy, can halve or double a heavy mass.", "Values are capped at 50 mₑ. A heavier mass is only rough, and the interpolation's noise can make it far too light.", "These masses can depend strongly on the U, and with the same U two codes differed by a quarter in one of our tests. Real carriers in such a crystal may hop as small polarons, which are left out.", "The remaining notes are on the crystal's structure and ground state.", "The gap in r²SCAN+U may be too narrow, but a U on Mo or W can also open a gap in a crystal that is really a metal.", "r²SCAN+U can choose the wrong magnetic order, or give one to a crystal that really has none."], "caution": "Some of these results are doubtful; see the notes after them.", "structure": {"cell": {"a": 4.435, "b": 7.988, "c": 5.745, "beta": 96.8}, "sites": [["Rb", "1a", 0, 0, 0], ["Pb", "2l", 0.5, 0.2536, 0.5], ["Mo", "1b", 0, 0.5, 0], ["F", "2m", 0.4617, 0, 0.7219], ["F", "2n", 0.4137, 0.5, 0.2099], ["F", "4o", 0.0538, 0.3067, 0.7603]], "relaxed_in": "r²SCAN+U (U = 2.7 eV on Mo)", "starting_structure": "a calculated one from the Alexandria database"}, "values": {"electron_mass_mₑ": 0.87, "electron_masses_by_direction_mₑ": {"at 7° from a": 0.67, "at 7° from the normal to the ab plane": 0.84, "along b": 1.3}, "electron_density_of_states_mass_mₑ": 1.1, "effective_density_of_conduction_states_at_300_K_per_cm3": 3.1e+19, "distance_to_the_next_conduction_band_of_its_spin_eV": 0.25, "hole_mass_mₑ": 22, "hole_masses_by_direction_mₑ": {"at 12° from [101]": 11, "at 22° from a": 33, "along b": "over 50"}, "hole_density_of_states_mass_mₑ": 14, "effective_density_of_valence_states_at_300_K_per_cm3": 1.3e+21, "distance_to_the_next_valence_band_of_its_spin_eV": 0.0}, "ground_state": {"method": "r²SCAN+U", "program": "dft", "energy_above_hull_meV_per_atom": 46, "magnetic_order": "antiferromagnetic"}, "notes_on_the_results": {"notes": ["Holes: 11.1 mₑ at 12° from [101], 32.9 at 22° from a and 61 along b, with a harmonic mean of 21.9. Their density-of-states mass, with all bands and valleys, is 13.7 mₑ. At the edge's own wavevector, the next band of its spin lies 0.12 eV lower. Among the states within 0.1 eV of the edge, that vertical distance falls to zero.", "The magnetic cell is twice as large as the crystal's primitive cell. That folds the bands, so the next band can be the same one, brought from another wavevector."], "on_the_method": {"known_error": "We have no test on magnets or on bands as narrow as its holes', whose masses depend strongly on the functional and the U, and whose real carriers often hop as small polarons."}}, "run_times": {"this_property": ["r²SCAN+U single point with band energies, 5 runs (24 atoms, 112 k-points, spin-polarised): from 41 s (bands at 48 k-points) to 2.9 min (bands at 320 k-points) on 16 vCPUs, summing to 9.5 min.", "BoltzTraP2, band interpolation and Boltzmann transport (24 atoms, 10 bands, 541 irreducible k-points): 6 s on 4 vCPUs (AMD EPYC).", "Together these used 2.5 vCPU-hours."]}}